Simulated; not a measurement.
{"formula": "CrIr2Zn2", "space_group": "I4/mmm", "property": "magnetic moments under pressure", "method": {"name": "r²SCAN, from cells of slightly less and more volume with the shape and atoms relaxed, at 0 K", "program": "dft", "known_error": "In our tests of r²SCAN on three strongly magnetic metals, the net moment's fall with pressure was within 12% of the measured one in two of them, but three times too small in YFe₂, and in 29 crystals whose d ln m/d ln V was 1 or more, another meta-GGA found no magnetic order in half, and typically differed by a factor of two in the rest."}, "notes": ["The values leave out spin–orbit coupling.", "The remaining notes are on the crystal's structure and ground state.", "r²SCAN puts the magnetic metals Cr, Fe and Co too low in energy beside many of their compounds, so one that has been made can seem unstable, most of all where that element is among its competing phases.", "r²SCAN can give a metal moments that are too large, or that the real one lacks, and can choose the wrong order."], "caution": "The crystal's structure or ground state is in some doubt; see the notes after the results.", "values": {"log_moment_slope_with_log_volume": 1.0, "hydrostatic_bulk_modulus_GPa": 193}, "structure": {"cell": {"a": 2.964, "c": 15.418}, "sites": [["Cr", "2a", 0, 0, 0], ["Ir", "4e", 0, 0, 0.3999], ["Zn", "4e", 0, 0, 0.2011]], "relaxed_in": "r²SCAN", "starting_structure": "a calculated one from the Alexandria database"}, "ground_state": {"method": "r²SCAN", "program": "dft", "energy_above_hull_meV_per_atom": 46, "magnetic_order": "antiferromagnetic"}, "notes_on_the_results": {"notes": ["With 2% less and more volume (steps of 0.02 in ln V), and the shape and atoms relaxed, in the same magnetic order, the pressure changes by +4.11 and −3.61 GPa, which is a bulk modulus of 193 GPa. Each 1% of volume changes a by 0.26% and c by 0.48%.", "The integral of the spin density's size, which is 0.57 μB per atom, changes by −2.04% when squeezed and by +1.96% when stretched, so d ln m/d ln V is 1.00.", "The remaining notes are on the crystal's structure and ground state.", "The crystal's relaxation moved far from the starting structure."]}, "run_times": {"this_property": ["r²SCAN relaxation in a fixed cell, 8 runs (10 atoms, 672 k-points, spin-polarised): from 27 s (3 steps) to 64 s (4 steps) on 16 vCPUs, summing to 5.6 min."]}}